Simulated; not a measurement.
{"formula": "TlGaNpBr6", "space_group": "P4_2nm", "property": "orbital make-up of the electronic states", "method": {"name": "r²SCAN+U (U = 1 eV on Np), with Löwdin's projections of the states", "program": "dft", "known_error": "We haven't tested it with a U on an f shell, and without a U another choice of orbitals often changes a share by 10 to 60% of itself, and typically moves a centre by 0.1 eV, or by 0.3 for an early metal's d and 0.7 for a metal's p."}, "notes": ["The DFT code projects the states on free atoms' orbitals, made orthogonal by Löwdin's method, and our own script averages over energy, so counts and shares are approximate.", "A shell's centre is the mean energy of the middle 80% of its filled states, over all its element's atoms, and its marks are the means around their 10% and 90% points. Its count includes its share of the bonds, so a formally empty shell has one too.", "Energies are from the valence-band top, and states are counted down to −12 eV, or −17 for Tl 6s, Tl 6p, Ga 4s, Ga 4p, Np 6d and Br 4p. A shell may have gaps between its marks, so its centre is a mean and needn't be a level. Weight in a distant band can pull a mark far out, and the centre too.", "The U lowers the filled states of the shell that it acts on and raises the empty ones, so these figures depend on its size.", "In reality the 5f states of Np are much changed by spin–orbit coupling and by correlation, which are left out, so their figures are only a rough guide.", "The shares of the highest filled and the lowest empty state are means over any states that are degenerate with them. Those within 0.3 eV can differ, since a flatter band nearby can outweigh that state.", "The rest of the states lies in shells that aren't named, such as most elements' outer s, or in no orbital, as between the atoms. Most metals' empty p shells aren't projected on, so their neighbours' counts and shares take in part of that weight.", "The d shell of Np is wide enough to take in part of the neighbours' states, so its weight in the filled states can be too high.", "These states are calculated without spin–orbit coupling, which would split Br 4p and Tl 6p.", "The remaining notes are on the crystal's structure and ground state.", "The ground state's moments on neptunium are the spins alone, without the orbital moments that spin–orbit coupling brings. The real moments on neptunium, and their order, may be quite different, or they may vanish.", "r²SCAN+U can choose the wrong magnetic order, or give one to a crystal that really has none."], "caution": "The crystal's structure or ground state is in some doubt; see the notes after the results.", "structure": {"cell": {"a": 7.299, "c": 13.356}, "sites": [["Tl", "2a", 0, 0, 0], ["Ga", "2a", 0, 0, 0.3342], ["Np", "2a", 0, 0, 0.6616], ["Br", "4c", 0.1792, 0.1792, 0.5037], ["Br", "4c", 0.1932, 0.1932, 0.8067], ["Br", "4c", 0.2332, 0.2332, 0.168]], "relaxed_in": "r²SCAN+U (U = 1 eV on Np)", "starting_structure": "a calculated one from the Alexandria database"}, "values": {"filled_shells": {"Tl 6s": {"electrons_per_atom": 2.0, "centre_eV": -3.79, "lower_mark_eV": -5.0, "upper_mark_eV": -0.9}, "Tl 6p": {"electrons_per_atom": 0.7, "centre_eV": null, "lower_mark_eV": null, "upper_mark_eV": -1.6}, "Ga 4s": {"electrons_per_atom": 1.9, "centre_eV": -3.02, "lower_mark_eV": -4.9, "upper_mark_eV": -0.4}, "Ga 4p": {"electrons_per_atom": 0.9, "centre_eV": null, "lower_mark_eV": null, "upper_mark_eV": -1.6}, "Np 6d": {"electrons_per_atom": 2.2, "centre_eV": null, "lower_mark_eV": null, "upper_mark_eV": -1.8}, "Np 5f": {"electrons_per_atom": 3.8, "centre_eV": -1.78, "lower_mark_eV": -2.4, "upper_mark_eV": -1.0}, "Br 4p": {"electrons_per_atom": 5.3, "centre_eV": -2.11, "lower_mark_eV": -3.5, "upper_mark_eV": -1.1}}, "shares_within_0.3_eV_of_the_valence_band_top_percent": {"Br 4p": 55, "Ga 4s": 25, "Tl 6s": 8, "Np 5f": 7, "Np 6d": 2, "Ga 4p": 1, "Tl 6p": 1, "the rest": 2}, "shares_within_0.3_eV_of_the_conduction_band_bottom_percent": {"Np 5f": 82, "Br 4p": 14, "Ga 4p": 1, "Ga 4s": 1, "the rest": 1}, "shares_of_the_highest_filled_state_percent": {"Br 4p": 56, "Ga 4s": 23, "Tl 6s": 11, "Np 5f": 7, "Ga 4p": 1, "the rest": 1}, "shares_of_the_lowest_empty_state_percent": {"Np 5f": 85, "Br 4p": 11, "Ga 4p": 2, "Tl 6p": 1, "the rest": 2}}, "ground_state": {"method": "r²SCAN+U", "program": "dft", "energy_above_hull_meV_per_atom": 180, "magnetic_order": "antiferromagnetic"}, "notes_on_the_results": {"notes": ["Part of Tl 6p lies far down, among the s bands, which pull its lower mark down to −14.3 eV, and can pull its centre too, which comes out at −4.37 eV, so neither is given as a value.", "Part of Ga 4p lies far down, among the s bands, which pull its lower mark down to −14.3 eV, and can pull its centre too, which comes out at −4.22 eV, so neither is given as a value.", "Part of Np 6d lies far down, among the s bands, which pull its lower mark down to −14.4 eV, and can pull its centre too, which comes out at −4.32 eV, so neither is given as a value.", "The remaining notes are on the crystal's structure and ground state.", "The spins lie 7.3 Å or more apart and hardly couple, so they would be paramagnetic at all but the lowest temperatures.", "The electrons with a U may settle in several states, and this is the lowest that a search found in this cell."]}, "run_times": {"this_property": ["r²SCAN+U single point with density of states (36 atoms, 3×3×3 k-mesh, 6×6×6 k-mesh for the density of states, spin-polarised): 7.5 min on 16 vCPUs (Intel Xeon)."]}}